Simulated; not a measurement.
{"formula": "NiCO3", "space_group": "R-3c", "property": "relaxed structure and ground state", "method": {"name": "vdW-DF-cx", "program": "VASP 6.6.1", "in_general": "The crystal is relaxed with density functional theory in VASP, a plane-wave PAW code, using vdW-DF-cx, a nonlocal van der Waals functional, with spin. DFT starts from a learned potential's guess (PET-MAD or PET-OMat) where that lies near the starting structure, and from the starting structure too where the guess goes far. A few collinear magnetic orders are tried wherever a moment survives, and the relaxation keeps the starting symmetry unless such an order lowers it. All this is at 0 K, for perfectly ordered crystals, without zero-point energy, spin–orbit coupling or a Hubbard U. VASP gives the energies, forces and stresses, and our own optimiser moves the atoms and the cell, with the stress corrected for the finite cutoff.", "caveats": ["This functional's exchange is a GGA's, which makes a magnetic insulator's gap far too narrow, or closes it. In our test rev-vdW-DF2 gave NiCl₂ 1.0 eV, where HSE06 gave 4.2."]}, "notes": ["This functional's exchange is a GGA's, which makes a magnetic insulator's gap far too narrow, or closes it. In our test rev-vdW-DF2 gave NiCl₂ 1.0 eV, where HSE06 gave 4.2."], "values": {"volume_Å3_per_atom": 8.83, "density_g_per_cm3": 4.46, "formation_energy_eV_per_atom": -1.172, "band_gap_eV": 1.51, "least_direct_gap_eV": 1.56, "magnetic_order": "antiferromagnetic", "net_spin_moment_μB_per_formula_unit": 0.0, "largest_atomic_spin_moment_μB": 1.52}, "structure": {"cell": {"a": 4.591, "c": 14.512}, "sites": [["Ni", "6b", 0, 0, 0], ["C", "6a", 0, 0, 0.25], ["O", "18e", 0.2819, 0, 0.25]], "relaxed_in": "vdW-DF-cx", "starting_structure": "a measured one from the Crystallography Open Database", "before_relaxation": {"space_group": "R-3c", "cell": {"a": 4.612, "c": 14.735}, "sites": [["Ni", "6b", 0, 0, 0], ["C", "6a", 0, 0, 0.25], ["O", "18e", 0.2799, 0, 0.25]]}}, "measured": ["Measured at an unlisted temperature: a = 4.612 Å and c = 14.735 Å (Pertlik, Acta Crystallographica C, 1986; COD 9007712). The relaxed volume is 2.4% smaller. In the measured cell, the relaxed fractional coordinates put every atom within 0.01 Å of its measured place."], "notes_on_the_results": {"notes": ["Relaxed NiCO₃: space group R-3c, 10 atoms in the primitive cell, 8.83 Å³ per atom, 4.46 g/cm³", "Neighbours: Ni has 6 O at 2.05 Å [NiO₆ octahedron]. C has 3 O at 1.29 Å. O has 1 C at 1.29 Å and 2 Ni at 2.05 Å. The shortest Ni–Ni distance is 3.59 Å.", "Formation energy: −1.172 eV per atom, from ferromagnetic fcc Ni (space group Fm-3m), graphite (space group P6_3/mmc) and O₂ molecules.", "Magnetism: antiferromagnetic, with no net moment. Spins are opposed in all of the Ni–Ni pairs at 3.59 Å and in none at 4.59 Å. The spins form alternating (001) layers, 2.4 Å apart. The moments within atomic spheres, whose radii are about 0.4 of each atom's shortest bond and so grow with it, are Ni ±1.52 μB.", "This is the lowest state found from seven collinear starts. On the structure relaxed from parallel spins, rougher runs with fewer k-points give the states these energies in meV per Ni, by the share of Ni–Ni pairs that are opposed: this order (all at 3.59 Å and none at 4.59 Å), −31; 2/3 at 3.59 Å and 2/3 at 4.59 Å, −18.8; half at 3.59 Å and none at 4.59 Å, −15.2; half at 3.59 Å and 2/3 at 4.59 Å, −11.2; parallel, 0. With each relaxed and with the full k-points, this state lies 31 meV per Ni below parallel spins. The list leaves out further states, from −4.1 up.", "Band gap (vdW-DF-cx): 1.51 eV, indirect, from a point near k = (0.22, 0.16, 1) to a point near k = (0.07, 0.33, 0.33). The least direct gap is 1.56 eV, at a point near k = (0.27, 0.13, 0.63). Here k is in the reciprocal axes of the conventional cell."]}, "run_times": {"this_calculation": ["VASP, vdW-DF-cx single point, 6 runs (10 atoms): from 20 s (4×4×4 k-mesh, light settings) to 92 s (245 k-points, spin-polarised) on 16 vCPUs, summing to 4.9 min.", "VASP, vdW-DF-cx single point, 4 runs (20 atoms, 32 k-points, spin-polarised, light settings): 55 to 95 s each on 32 vCPUs (AMD EPYC), summing to 5.1 min.", "The learned potential PET-OMat, finite-difference Hessian to precondition DFT's relaxation, 2 runs (10 atoms): 11 to 13 s each on 4 vCPUs (AMD EPYC).", "VASP, vdW-DF-cx relaxation, 2 runs (10 atoms, spin-polarised): 1.9 min (4×4×4 k-mesh, 3 steps) and 2.6 min (100 k-points, 4 steps) on 16 vCPUs.", "VASP, vdW-DF-cx single point with band energies (10 atoms, 245 k-points, bands at 334 k-points, spin-polarised): 5.2 min on 16 vCPUs (AMD EPYC).", "Together these used 6.7 vCPU-hours."]}}